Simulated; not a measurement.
{"formula": "Y2Co2Ga", "space_group": "Immm", "property": "Bader charges", "method": {"name": "r²SCAN, with Bader's analysis of the density", "program": "our DFT code", "known_error": "In our tests on over 100 crystals, our DFT code's and VASP's mean charges of an element differed by 0.01 e in the median, and by about 0.3 e at most, in perchlorates, where our DFT code's match a calculation with all the electrons."}, "notes": ["A Bader charge is not an oxidation state: in a salt it's usually smaller, and in an alloy it also counts how the atoms share the space.", "Our own script averages the atoms' charges, and gives any maximum of the density on a bond between two like atoms of a non-metal or metalloid to those atoms.", "Electrons between the atoms, as in an electride, count as an atom's unless the density has a maximum there.", "The remaining notes are on the crystal's structure and ground state.", "r²SCAN puts the magnetic metals Cr, Fe and Co too low in energy beside many of their compounds, so one that has been made can seem unstable, most of all where that element is among its competing phases.", "r²SCAN can give a metal moments that are too large, or that the real one lacks, and can choose the wrong order."], "structure": {"cell": {"a": 4.281, "b": 5.018, "c": 8.775}, "sites": [["Y", "4i", 0, 0, 0.3071], ["Co", "4g", 0, 0.2631, 0], ["Ga", "2b", 0, 0.5, 0.5]], "relaxed_in": "r²SCAN", "starting_structure": "a calculated one from the Materials Project"}, "values": {"mean_charges_e": {"Y": 1.52, "Co": -1.07, "Ga": -0.9}, "mean_basin_volumes_Å3": {"Y": 16.4, "Co": 19.8, "Ga": 21.7}}, "ground_state": {"method": "r²SCAN", "program": "our DFT code", "energy_above_hull_meV_per_atom": 70, "magnetic_order": "ferromagnetic"}, "run_times": {"this_property": ["Our DFT code, r²SCAN single point with Bader charges (5 atoms, 960 k-points, spin-polarised): 80 s on 4 vCPUs (Intel Xeon)."]}}